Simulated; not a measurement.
{"material": "amorphous Hf₉₀Ge₅Te₅ oxide", "nominal_atomic_percent": {"Ge": 1.67, "Hf": 30.0, "O": 66.67, "Te": 1.67}, "how_its_cells_were_made": "The learned potential PET-MAD-S 1.6 cooled 6 melts of about 100 atoms (starting temperature 4100 to 4500 K) at 90 to 99 K/ps, with its pressure corrected to DFT's, to 45% of their starting temperature, and then to 300 K in a few ps. VASP, in r²SCAN+rVV10 without spin, then relaxed each glass's atoms and volume at 0 K. Springs kept the hot anions from pairing. So fast a quench leaves more disorder than a real glass has, and the composition may really crystallise or unmix.", "cell": "Number 1 of 6. One cell's values scatter about the glass's.", "atoms_in_the_cell": {"Ge": 2, "Hf": 30, "O": 68, "Te": 2}, "structure": {"method": "A learned potential's quench, last relaxed in r²SCAN+rVV10 by our DFT code.", "cubic_cell_side_angstrom": 10.907, "positions_angstrom": {"Ge": [[8.58, 10.9, 2.29], [7.19, 5.8, 1.0]], "Hf": [[6.54, 7.57, 4.27], [7.94, 2.95, 0.76], [4.41, 4.12, 10.03], [1.76, 0.41, 4.26], [9.04, 0.61, 9.53], [4.61, 7.53, 9.84], [0.63, 0.01, 1.25], [3.5, 0.21, 9.6], [1.62, 5.06, 7.49], [0.98, 8.85, 9.89], [6.09, 1.91, 8.15], [4.68, 2.27, 2.16], [9.7, 2.46, 3.75], [6.92, 5.58, 7.99], [9.94, 7.76, 2.25], [6.34, 9.57, 7.3], [1.31, 1.05, 7.32], [6.25, 0.08, 0.29], [1.58, 3.39, 2.1], [9.53, 3.13, 7.52], [3.95, 2.89, 5.22], [3.91, 9.45, 2.0], [7.93, 8.15, 9.94], [2.74, 8.99, 6.91], [10.03, 9.73, 6.83], [4.3, 6.33, 6.32], [1.79, 6.48, 0.94], [6.39, 10.85, 4.38], [0.93, 3.06, 9.86], [10.1, 6.02, 10.19]], "O": [[3.14, 8.74, 9.12], [3.68, 6.0, 10.76], [1.04, 1.94, 0.74], [2.45, 6.93, 7.0], [1.16, 4.47, 0.37], [2.79, 2.15, 3.22], [9.82, 7.86, 6.2], [10.68, 6.18, 1.27], [8.35, 3.35, 2.64], [6.31, 8.04, 8.66], [4.5, 2.06, 9.59], [3.62, 3.39, 0.91], [4.34, 0.48, 1.11], [9.81, 2.53, 9.78], [6.4, 6.42, 6.05], [10.66, 10.52, 10.35], [10.28, 0.66, 7.88], [2.64, 4.11, 9.02], [0.15, 3.81, 3.31], [0.18, 1.06, 3.11], [8.57, 4.84, 0.27], [6.55, 6.27, 2.62], [0.79, 8.42, 1.06], [8.43, 7.66, 3.67], [0.81, 9.32, 7.82], [5.04, 1.36, 4.06], [0.21, 5.39, 6.15], [2.41, 1.71, 5.72], [2.42, 5.27, 2.62], [3.29, 7.63, 1.85], [6.36, 6.67, 10.61], [0.81, 2.97, 7.54], [1.88, 1.36, 9.25], [7.11, 9.19, 5.43], [8.43, 6.35, 8.99], [4.77, 5.94, 8.28], [8.25, 4.53, 7.07], [6.5, 1.71, 1.6], [6.18, 4.22, 0.84], [4.75, 3.95, 3.57], [5.59, 10.77, 8.96], [7.23, 1.56, 10.16], [7.94, 10.03, 10.62], [2.56, 9.7, 5.12], [3.1, 10.87, 7.62], [5.21, 2.9, 6.65], [3.14, 4.6, 6.08], [1.22, 6.79, 9.89], [4.5, 6.59, 4.25], [4.66, 8.43, 6.62], [9.92, 9.8, 2.21], [9.71, 2.65, 5.65], [8.06, 1.8, 7.87], [0.1, 7.07, 3.85], [2.2, 10.36, 2.54], [8.4, 7.32, 0.89], [6.11, 0.43, 6.38], [9.96, 8.05, 9.75], [5.24, 9.22, 3.58], [6.99, 10.19, 2.16], [8.32, 9.76, 8.04], [9.17, 1.18, 1.13], [0.27, 10.89, 5.65], [5.06, 9.13, 0.24], [6.23, 3.92, 8.96], [8.3, 0.67, 3.92], [10.79, 4.74, 8.81], [2.23, 10.23, 0.01]], "Te": [[4.36, 5.61, 2.59], [9.84, 6.3, 5.12]]}}, "density": {"method": "The volume that VASP's r²SCAN+rVV10 gave after the learned potential's quench.", "known_error": "It was 4% from the measured density (root mean square) in 45 oxide glasses and dense films.", "g_per_cm3": 8.76}, "thermal_conductivity": {"method": "Calculated by the harmonic theory of Allen and Feldman, in r²SCAN+rVV10 without spin, by our plane-wave PAW DFT code. That relaxed the cell's atoms again at its volume, to 0.003 eV/Å, and found its force constants by perturbation theory, at 500 eV and Γ. They were interpolated to 4×4×4 wavevectors, with the long-ranged forces of the Born charges. A mode's diffusivity sums its couplings to the others by the heat flux, and we gave that sum's delta function a Gaussian's standard deviation of 1.1 meV, which is four spacings of the lower half of the modes. The modes have Bose–Einstein statistics, and the structure is frozen at every temperature. Anharmonicity, the long free paths of sound waves, any electrons' heat and a film's interfaces are left out.", "known_error": "It usually reads low, and it failed its check on films. For about 55 bulk oxide glasses at room temperature, it gave a median 0.8 of the measured value, and 0.65 to 1.1 for eight in ten. About a quarter of those were measured as diffusivities, which we multiplied by our own heat capacities. For 19 oxide and nitride films the median was 0.8 too, but that range was 0.5 to 1.6, and it predicted the changes between one laboratory's films no better than assuming none. In–Zn and In–Ga–Zn oxides read 0.45 to 0.75, and no oxide of Hf or Zr could be checked. Other temperatures are nearly unchecked, and the cold values can be much lower still, as Si₃N₄'s was at 100 K.", "at_300_k_w_per_m_k": 0.799, "along_x_y_and_z_at_300_k_w_per_m_k": [0.797, 0.805, 0.796], "by_temperature_w_per_m_k": {"100 K": 0.397, "150 K": 0.543, "200 K": 0.656, "250 K": 0.739, "300 K": 0.799, "400 K": 0.876, "500 K": 0.92, "600 K": 0.946}}, "dielectric_response": {"method": "Perturbation theory in r²SCAN+rVV10 by our DFT code, on a shifted 2×2×2 mesh, with the ions' part from the harmonic modes at Γ. One soft mode can dominate that part in a cell.", "known_error": "These weren't themselves checked against measurements. In 356 oxide cells both constants were a median 2% above those of a method in VASP, whose static constant erred by about 25% against measured oxides. That one was 1.6 to 1.8 times too high for five of nine films with much La or Zr, and only 0.4 to 0.6 of the four highest measured constants, those of Nb₂O₅, SrTa₂O₆, LaLuO₃ and a bismuth borate.", "electronic_dielectric_constant": 4.3, "static_dielectric_constant": 19.5, "mean_born_charges_e": {"Ge": 3.58, "Hf": 5.05, "O": -2.48, "Te": 4.81}}, "run_times": ["r²SCAN+rVV10 relaxation, perturbation theory with a field and Allen–Feldman sums in our DFT code (102 atoms): 908 s on 16 vCPUs (AMD EPYC)."]}